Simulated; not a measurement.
{"film": "amorphous In–Ga–Sn oxide (In:Ga:Sn = 4:1:1)", "defect": "one added H", "series": "Added H atoms in amorphous In–Ga–Sn oxide (In:Ga:Sn = 4:1:1), from site to site", "method": "Plane-wave PAW DFT in our DFT code, at the one k-point (¼, ¼, ¼) and at the film's own fixed lattice. r²SCAN found the structures, with the middle of a smooth cutoff at 330 eV in the searches and then at 540 eV. HSE06, DD-PBE0 and HISS are single points at those structures, at 510 eV. DD-PBE0 has 1/ε∞ = 0.254 of exact exchange, by the film's calculated ε∞, and HISS is a double range-separated hybrid. An even number of electrons was relaxed without spin, and then tested for a lower magnetic state in r²SCAN, but in the hybrids only at saddles with a narrow gap. \"HSE06, relaxed\" is no single point, but has each structure converged again in HSE06. At each charge DFT relaxed starting structures about the site, and for a full shell that stayed there a learned potential proposed more. The lowest form at the site was taken, which needn't be the lowest in the cell. Where hops were searched, it then settled, step by step, into any lower minimum that it reaches with its electrons kept, either over less than 0.2 eV or, if that minimum is no hop away, by a way no higher than its lowest hop. Values are for the settled form unless they say otherwise. H was searched throughout one sphere, of radius 3.5 Å about an O, so its forms lie at different places. At +1 it's a hydroxyl. At −1 it was searched as H⁻ on metal, and separately as a hydroxyl beside two electrons that metals trap within 4.2 Å of the H, and a level takes the lower of those in each method unless it says otherwise. That second search mostly began by drawing two metals together as the O between them made way, or by making room for a lone pair on any Sn, Sb or Ge. It had no learned potential, hops or settling, so how fast its form arises is unknown, and charge 0 wasn't started from it. A formation energy has the Fermi level at the conduction edge, counts O from ½O₂ and H from ½H₂ at rest, and has Kumagai and Oba's correction for a charge's images. A level (q/q′) is the Fermi level at which those charges tie. Levels are counted from the same method's conduction edge in the perfect cell, with its atoms at rest, so a negative one is in the gap and a positive one in the band. That edge is at Γ, from a 2×2×2 mesh. Electrons that spread over more than a quarter of the atoms are the band's, and give no value. Atoms' shares and charges, lengths and harmonic wavenumbers are r²SCAN's. A free energy adds the ideal gas and three modes for each atom that comes or goes, and no other change in the film's vibrations or edges. To see whether the glass itself had relaxed, each full shell's form was undone, with any missing O put back in the best of up to 25 holes. A form one hop away wasn't, and may include such a gain. It's the end of one of the lowest few hops, and others may end lower. A metal counts as bonded to O and to H within 2.65 and 2.45 Å for In, 2.35 and 2.2 Å for Ga and 2.6 and 2.35 Å for Sn. A bond to O is broken or made if it passes that by 0.15 Å on both sides. Coordinates are in Å from the O, the vacant site, the H or the middle of two H.", "film's_making": "The film is modelled by 6 cubic and periodic cells of 155 atoms, with no surface and no hydrogen of their own. They're fully oxidised (In at +3, Ga at +3, Sn at +4), so no cation dopes them, and they have no carriers. A learned potential cooled each from a melt, at 30 K/ps from 1,900 to 700 K, at no pressure. Its cations began mixed at random, and cells so small can't show whether they would separate. r²SCAN relaxed the cells to zero pressure, though a cube keeps a shear stress, mostly of 1 to 2 GPa, and aged them: it put a vacancy (neutral, and +2) or a proton at each O, or a hydride beside each metal atom, relaxed, undid that and relaxed again, and kept forms that were over 0.04 eV lower with no O–O or metal–metal bond. A wider search can still find lower ones. A sputtered or ALD film isn't made so, and its structure may differ.", "known_errors": "A random sample of defects was repeated, across some tens of amorphous oxides of In or Sn with various other cations. At the same structures, 34 r²SCAN levels differed in VASP by 0.03 eV, and 70 formation energies by 0.05 (root mean squares; 2 and 4% of the gap). From each method's conduction edge, 136 levels lay on average 0.53 eV higher in r²SCAN than in the RPA with G₀W₀'s edge, and 0.38 higher in HSE06 (20 and 14% of G₀W₀'s gap). DD-PBE0's and HISS's differed from the RPA's by 2 and 4% of it (root mean squares), though their gaps are 19 and 23% wider. None of those was a one-electron level, or that of a hydroxyl's own search. At 16 sites in ten oxides with other cations than In, Ga and Zn, about 50% more starts were added to r²SCAN's search for a hydroxyl at −1. Fourteen kept their energy within 0.05 eV. One came out 0.09 eV higher, and one 0.74 lower, which lowers its level by about a third of r²SCAN's gap. The following tests are of the same methods in amorphous In–Ga–Zn oxides. At 34 sites r²SCAN's search was repeated with twice the effort and another seed. Of their 60 forms, 49 kept their energy within 0.05 eV. Seven came out lower, by up to 0.4 eV (about 30% of r²SCAN's gap), and four higher, by up to 0.75. Forms in five compositions were relaxed again in cells eight times as large, in r²SCAN at the lower cutoff and with no new search. Some bare vacancies then gave their electrons to the band, and fell by 0.4 to 1.5 eV (30% of r²SCAN's gap or more), so the small cell can hold forms that a film wouldn't. They were all three neutral ones whose filled level lay within 0.3 eV of the conduction edge, three of 13 from there to 0.7, and seven of nine at +1 within 0.6, but none of 13 deeper forms. With electrons kept at the defect, 39 levels moved by 0.05 eV (root mean square; 4% of that gap), and 81 formation energies by 0.06, but 20 others, in which more than five atoms move over 0.5 Å, by 0.18 (15%). Those tests were made before the hydroxyl was searched at −1. With about twice the starts its energy stayed within 0.05 eV at 17 of 24 sites, fell at six, by up to 0.3 eV (about 25% of r²SCAN's gap), and rose at one, by 0.4. A site then also starts from the whole cell's other minima, which lowered about one in eight, by a median of 0.3 eV and up to 1.2. Others may be missed by as much. In cells eight times as large, 20 forms with two electrons trapped beside one H were relaxed again too. Five of the nine whose filled level lay over r²SCAN's conduction edge or within 0.3 eV of it gave them to the band, but none of 11 deeper ones. With their electrons kept, their levels moved by 0.05 eV (root mean square; 3% of r²SCAN's gap). With the hydroxyl, 13 r²SCAN levels differed in VASP by 0.02 eV (2% of the gap), and 11 lay on average 0.57 eV over the RPA's, HSE06's 0.36 over, DD-PBE0's 0.04 under and HISS's 0.06 over (19, 12, 1 and 2% of G₀W₀'s gap). The correction for images puts its whole charge at the H, which by a model of two point charges lowers its level by about 0.02 eV.", "lab_check": "Nothing that this method gives for defects in this film has been checked against measurements. Against six measured amorphous oxides with Sn or Mg, HSE06's gaps were on average 31% too narrow, and HISS's and DD-PBE0's 12 and 15% off (root mean squares). What follows is of the same method in oxides of In, Ga and Zn alone. We found no measured thermodynamic level or formation energy of this defect in an amorphous film, so those and their trends with composition are unchecked. r²SCAN and HSE06 make H a shallow donor in crystalline ZnO, In₂O₃ and β-Ga₂O₃, as H or muonium is observed to be, while DD-PBE0 and HISS put its (+1/−1) level 0.3 eV under β-Ga₂O₃'s conduction edge. In dense amorphous InGaZnO₄ each method makes the lowest H⁺ stabler than the lowest H⁻ up to the conduction edge, in all eight cells, and in HSE06 no neutral atom was stable at any of 58 sites, as measured carriers and muons imply. A hydroxyl beside two trapped electrons, which was searched after that check, is stabler than the cell's lowest H⁺ at the edge in one of them in DD-PBE0 and HISS, and in none in r²SCAN or HSE06. With no bar set, H⁻'s filled level there (at the 50 or so sites where it stood out from the valence band) was on average 27% shallower in HSE06 than a measured state that grows with H but may be OH's, and 3 to 6% deeper in HISS and DD-PBE0. Five of hydrogen's harmonic wavenumbers in crystalline ZnO and In₂O₃ were 5.3% from measured ones in r²SCAN (root mean square, with the stretches' anharmonicity taken out), which just misses our bar of 5%. HSE06's gap of amorphous InGaZnO₄ is 21% under measured ones, and DD-PBE0's and HISS's are 8 to 9% over.", "cell": {"atoms": "In40 Ga10 Sn10 O95", "side_Å": 12.67, "film's_density_g/cm³": 6.61}, "site": "cell 4, site 70, an O that was chosen at random, apart from its cell's others", "cell's_gap_eV": {"r²SCAN": 1.07, "HSE06": 2.01, "DD-PBE0": 2.74, "HISS": 2.92, "HSE06, relaxed": 2.08}, "calculated_static_permittivity_in_the_correction": 15.8, "charges": [{"charge": "+1", "starting_structures": "54, of which 12 went to another place or bonding", "hydrogen_is": "a hydroxyl", "hydrogen": [{"nearest_O_Å": 0.99, "next_O_Å": 1.75, "between_those_O_Å": 2.73, "nearest_O's_metals": "In at 2.21 Å (6 O), In at 2.22 Å (6 O), In at 2.35 Å (6 O)", "Bader_charge_e": 0.62}], "from_the_chosen_site_Å": 2.83, "film's_change": {"furthest_move": "In by 0.88 Å", "move_over_0.5_Å": "1 In", "bonds_broken": "1 In–O", "bonds_made": "1 In–O"}, "atoms_within_3.5_Å_xyz": "H 0.00 0.00 0.00; O -0.34 -0.09 0.93; O 0.89 0.00 -1.51; In 2.11 1.50 -0.65; In -2.51 -0.49 0.96; In 0.56 -2.10 1.76; O -0.59 -2.64 -0.85; O 2.09 -1.98 0.48; In 1.39 -2.13 -1.46; In 0.08 1.12 2.74; O -2.68 -0.46 -1.19; O -1.08 1.66 -2.34; O 1.68 2.24 1.39; Ga -2.70 1.36 -1.40; Sn 0.17 0.40 -3.40; O -1.76 -2.32 1.89", "H's_wavenumbers_cm⁻¹": [3203, 1036, 942], "formation_energy_eV": {"r²SCAN": -1.55, "HSE06": -1.46, "DD-PBE0": -1.15, "HISS": -1.19, "HSE06, relaxed": -1.42}, "of_which_the_images'_correction_in_r²SCAN_eV": 0.08, "to_add_for_a_free_energy_eV": {"for its H, against 0.05 bar of H₂": {"100 °C": 0.44}}}, {"charge": "0", "searched_without": "any start from the hydroxyl beside trapped electrons, which with one electron may be a form too, and the lowest", "starting_structures": "2, of which 1 trapped their charge elsewhere in the film and 1 gave electrons to the conduction band", "no_form": "r²SCAN found none here, and the hybrids weren't tried."}, {"charge": "−1", "searched_as": "H⁻ on metal", "starting_structures": "45, of which 8 went to another place or bonding and 18 gave electrons to the conduction band", "hydrogen_is": "H on metal", "hydrogen": [{"nearest_O_Å": 2.488, "its_metals": "In at 1.83 Å (5 O), In at 2.02 Å (5 O)", "Bader_charge_e": -0.46}], "from_the_chosen_site_Å": 2.19, "film's_change": {"furthest_move": "O by 1.68 Å", "move_over_0.5_Å": "4 O and 1 Ga", "bonds_broken": "3 In–O", "bonds_made": "3 In–O"}, "atoms_within_3.5_Å_xyz": "H 0.00 0.00 0.00; In -0.42 0.53 1.70; In -0.35 -1.23 -1.56; Ga -1.11 1.99 -0.94; O -1.67 0.45 -1.79; O 1.40 -2.16 -0.45; O -1.35 2.30 0.83; O 1.85 1.02 1.85; O -1.51 -2.46 -0.09; O 0.26 -1.35 2.58; O 0.69 2.37 -1.58; O 2.77 0.69 -0.88; In 0.28 -2.97 1.16; O -2.59 0.04 1.88; O 1.07 -0.49 -3.01", "H's_wavenumbers_cm⁻¹": [1563, 772, 682], "highest_filled_Kohn–Sham_level_with_over_8%_on_H,_where_near_or_over_the_valence_edge_eV": {"r²SCAN": -1.09, "HSE06": -1.86, "DD-PBE0": -2.58, "HISS": -2.69, "HSE06, relaxed": -1.9}, "formation_energy_eV": {"r²SCAN": 1.57, "HSE06": 1.51, "DD-PBE0": 1.18, "HISS": 1.19, "HSE06, relaxed": 1.47}, "of_which_the_images'_correction_in_r²SCAN_eV": 0.1, "to_add_for_a_free_energy_eV": {"for its H, against 0.05 bar of H₂": {"100 °C": 0.3}}}, {"charge": "−1", "searched_as": "a hydroxyl beside two trapped electrons", "starting_structures": "107, of which 85 gave electrons to the conduction band, 3 trapped their charge elsewhere in the film and 8 went to another place or bonding", "hydrogen_is": "a hydroxyl", "hydrogen": [{"nearest_O_Å": 0.983, "next_O_Å": 1.75, "between_those_O_Å": 2.73, "nearest_O's_metals": "In at 2.16 Å (6 O), In at 2.16 Å (6 O)", "Bader_charge_e": 0.62}], "trapped_electrons": {"of_the_highest_filled_level": "In with 3 O has 29% (and gains 0.87 e), In with 5 O has 9% (and gains 0.25 e)", "closest_of_those_metals": "In–In at 2.92 Å, against 3.31 in the perfect film"}, "from_the_chosen_site_Å": 2.88, "film's_change": {"furthest_move": "O by 2.84 Å", "move_over_0.5_Å": "4 O and 3 In", "bonds_broken": "8 In–O", "bonds_made": "5 In–O"}, "atoms_within_3.5_Å_xyz": "H 0.00 0.00 0.00; O -0.43 0.11 0.88; O 0.99 -0.13 -1.44; In 2.16 1.44 -0.61; In -2.49 -0.53 1.00; O -1.01 1.55 -2.23; In 0.11 1.02 2.75; In 1.47 -2.30 -1.23; O -0.56 -2.75 -1.05; O -2.72 -0.57 -1.18; In 1.57 -2.09 1.68; Ga -2.66 1.24 -1.36; O 1.87 2.23 1.44; Sn 0.24 0.28 -3.30", "H's_wavenumbers_cm⁻¹": [3308, 1058, 727], "trapped_electrons'_Kohn–Sham_level_eV": {"r²SCAN": -0.44, "HSE06": -0.99, "DD-PBE0": -1.67, "HISS": -1.53, "HSE06, relaxed": -1.1}, "formation_energy_eV": {"r²SCAN": 0.94, "HSE06": 0.75, "DD-PBE0": 0.43, "HISS": 0.49, "HSE06, relaxed": 0.7}, "of_which_the_images'_correction_in_r²SCAN_eV": 0.03, "relaxed_at_+1,_in_r²SCAN_at_the_lower_cutoff": {"over_the_form_given_at_+1_eV": 1.82, "film's_furthest_atom_from_its_first_place_Å": 2.76}}], "level_(+1/−1)_from_the_conduction_edge_eV": {"r²SCAN": 1.24, "HSE06": 1.1, "DD-PBE0": 0.79, "HISS": 0.84, "HSE06, relaxed": 1.06}, "that_level_with_each_form_at_−1_eV": {"searched as H⁻ on metal": {"r²SCAN": 1.56, "HSE06": 1.48, "DD-PBE0": 1.16, "HISS": 1.19, "HSE06, relaxed": 1.44}, "searched as a hydroxyl beside two trapped electrons": {"r²SCAN": 1.24, "HSE06": 1.1, "DD-PBE0": 0.79, "HISS": 0.84, "HSE06, relaxed": 1.06}}, "stable_charge_at_the_conduction_edge,_before_any_hop": {"r²SCAN": "+1", "HSE06": "+1", "DD-PBE0": "+1", "HISS": "+1", "HSE06, relaxed": "+1"}, "those_methods_agree_on_it": true, "notes": ["In the first form at −1, the film doesn't go back once the defect is undone, but in r²SCAN stays 0.47 eV over where it began.", "In the second form at −1, the film doesn't go back once the defect is undone, but in r²SCAN stays 1.70 eV over where it began."], "note_on_the_runs": "A run of rough relaxations has up to four, with the time of all and the steps of the longest.", "run_times": ["rough r²SCAN relaxations of a search, in our DFT code, 60 runs (155 to 156 atoms): 82 to 1,733 s each on 4 vCPUs (AMD EPYC, Intel Xeon).", "relaxations with a learned potential, and not DFT, 2 runs (156 atoms): 6 to 7 s each on one shared H100.", "r²SCAN relaxation and single point, in our DFT code, 6 runs (155 to 156 atoms): 181 to 559 s each on 8 vCPUs (AMD EPYC, Intel Xeon).", "single points in HSE06, DD-PBE0, HISS, with the search for lower states, in our DFT code, 4 runs (155 to 156 atoms): 37 to 41 s each on one H100.", "HSE06 relaxation and single point, in our DFT code, 4 runs (155 to 156 atoms): 22 to 27 s each on one H100.", "r²SCAN force constants by finite differences, in our DFT code, 3 runs (156 atoms): 182 to 1,395 s each on 8 vCPUs (AMD EPYC, Intel Xeon).", "the molecule H₂ in each method, in our DFT code (2 atoms): 42 s on one H200.", "single points in r²SCAN, HSE06, DD-PBE0, HISS, with the search for lower states, in our DFT code (155 atoms): 105 s on one H100.", "single points in HSE06, with the search for lower states, in our DFT code (155 atoms): 33 s on one H100."]}